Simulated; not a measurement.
{"formula": "Li4Ta3NbO12", "space_group": "R3", "property": "point defect", "of": {"defect": "Co on Li's site", "site": ["Li", "3a", 0, 0, 0.7482]}, "method": {"name": "HSE06 supercell at one k-point, with the atoms held where r²SCAN left them after a search in PBEsol, and corrected for its size", "program": "VASP 6.6.1, with our DFT code for the band gap and the permittivities, and pydefect 0.10.1 for the correction", "known_error": "Twelve levels of V to Ni in five semiconductors, none an oxide or halide, lay 0.2 eV too near the valence band on average and up to 0.75."}, "notes": ["Only the nearest neighbours are listed, so longer bonds may be left out.", "The remaining notes are on the crystal's structure and ground state.", "In a wide-gap oxide of Ti, V, Nb, Ta, Mo or W, the gap in r²SCAN is typically 0 to 15% below the measured edge of absorption, by our tests."], "caution": "Some of these results are doubtful; see the notes after them.", "values": {"host_band_gap_eV": 5.18, "stable_charges": [4, 3, 2, 1, 0], "further_charges_may_be_stable": true, "transition_levels": [{"charges": "+4/+3", "above_valence_band_eV": 0.01, "below_conduction_band_eV": 5.17}, {"charges": "+3/+2", "above_valence_band_eV": 0.9, "below_conduction_band_eV": 4.29}, {"charges": "+2/+1", "above_valence_band_eV": 1.82, "below_conduction_band_eV": 3.36}, {"charges": "+1/0", "above_valence_band_eV": 4.41, "below_conduction_band_eV": 0.77}]}, "structure": {"cell": {"a": 5.136, "c": 27.638}, "sites": [["Li", "3a", 0, 0, 0], ["Li", "3a", 0, 0, 0.2489], ["Li", "3a", 0, 0, 0.4987], ["Li", "3a", 0, 0, 0.7482], ["Ta", "3a", 0, 0, 0.1405], ["Ta", "3a", 0, 0, 0.3905], ["Ta", "3a", 0, 0, 0.8904], ["Nb", "3a", 0, 0, 0.6402], ["O", "9b", 0.0459, 0.7025, 0.3567], ["O", "9b", 0.0469, 0.3439, 0.1067], ["O", "9b", 0.0469, 0.3436, 0.6066], ["O", "9b", 0.0471, 0.703, 0.8567]], "relaxed_in": "r²SCAN", "starting_structure": "an ordered model of a disordered alloy, made by putting other elements into a structure from the Materials Project or the Crystallography Open Database and relaxing it with the learned potential PET-OMat"}, "ground_state": {"method": "r²SCAN", "program": "our DFT code", "energy_above_hull_meV_per_atom": 1, "magnetic_order": "none"}, "notes_on_the_results": {"notes": ["Charges from +4 to 0 were calculated, in a supercell of 80 atoms whose images lie 10.3 Å apart. There, at one mean-value k-point, away from Γ, VASP relaxed 24 defect structures with PBEsol, and then, with r²SCAN, the best at each charge that the defect held. A relaxation stops, often at its first step in the second functional, once it is predicted to gain under 4 meV more in the first or 8 meV in the second, and that gain is counted. One that runs out of steps may have up to 50 meV left. The size correction (after Kumagai and Oba) uses a static permittivity of 32 to 41 by axis. Of three sites it is on the one that is lowest at a charge of +2, by 0.04 and 0.14 eV in PBEsol. Its other charges were started only there, and on another site its levels may differ. Of the four sites that Li has, only three were calculated.", "VASP then ran HSE06 on five of the defect's structures and on the perfect cell, with the atoms held. Those are the states that were stable in r²SCAN or might become so, and the hybrid hasn't tested any other charge. The valence-band top is the perfect cell's highest level, moved by r²SCAN's step from its k-point to the true top, and the gap of 5.2 eV is HSE06's by our DFT code. These values leave out spin–orbit coupling, which narrows the ground state's gap by 0.08 eV.", "As the Fermi level rises through the gap, the defect's charge goes from +4 to +3, then +2, then +1, then 0. (+4/+3) lies 0.01 eV above the valence-band top and 5.17 eV below the conduction-band bottom. (+3/+2) lies 0.90 eV above the valence-band top and 4.29 eV below the conduction-band bottom. (+2/+1) lies 1.82 eV above the valence-band top and 3.36 eV below the conduction-band bottom. (+1/0) lies 4.41 eV above the valence-band top and 0.77 eV below the conduction-band bottom. No negative state was found to be stable in the gap.", "Counting from the valence-band top, the study from r²SCAN's energies, in the same gap, has (+4/+3) at 0.75 eV; (+3/+2) at 1.39 eV; (+2/+1) at 2.49 eV; (+1/0) at 3.99 eV.", "At a charge of +2, it has 6 O at 1.92 to 1.98 Å, where Li had 6 O at 2.05 to 2.25 Å, and lies 0.3 Å off the site. At a charge of +1, with three unpaired electrons and 92% of the atoms' spin on one Co, it has 6 O at 2.04 to 2.19 Å, where Li had 6 O at 2.05 to 2.25 Å. At a charge of +3, with one unpaired electron and 85% of the atoms' spin on one Co, it has 6 O at 1.88 to 1.95 Å, where Li had 6 O at 2.05 to 2.25 Å, and lies 0.3 Å off the site. At a charge of 0, with two unpaired electrons and 79% of the atoms' spin on one Co, it has 6 O at 2.12 to 2.15 Å, where Li had 6 O at 2.05 to 2.25 Å, and lies 0.3 Å off the site. At a charge of +4, with two unpaired electrons and 57% of the atoms' spin on one Co, it has 6 O at 1.85 to 1.91 Å, where Li had 6 O at 2.05 to 2.25 Å, and lies 0.3 Å off the site.", "At a charge of +4, HSE06 leaves a force of 1.8 eV/Å, net of any in the perfect cell, on an atom, so that state might gain up to some tenths of an eV by relaxing.", "Where Co has a partly filled d or f shell, its levels are less sure, since its structures and spins are r²SCAN's, and a hybrid too can misplace such a shell. No run was made at a negative charge, since the search stops where PBEsol shows no level of the defect's own for more electrons, so such a state isn't ruled out. That near the valence-band top, and at so high a charge, (+4/+3) may not lie in the gap at all, given the error of the correction for the cell's size.", "In the study in r²SCAN, the last hole at a charge of +4 is bound hardly more deeply, if at all, than one that traps itself in the perfect crystal, which gains 0.77 eV with its self-interaction avoided. So it may belong or pass to the host, and that charge may not be stable. In such a compound of Nb and Ta, HSE06's gap may be too wide as well as too narrow, and the levels' depths err with it."]}, "run_times": {"this_property": ["Our DFT code, r²SCAN single point (20 atoms, 49 k-points): 9 s on 4 vCPUs (AMD EPYC).", "Our DFT code, HSE06 single point with band energies (20 atoms, 32 k-points, bands at 4 k-points): 54 s on 16 vCPUs (AMD EPYC).", "Our DFT code, r²SCAN single point with band energies (20 atoms, 108 k-points, bands at 4 k-points): 15 s on 4 vCPUs (AMD EPYC).", "Our DFT code, r²SCAN DFPT Γ-point phonons, permittivity and Born charges with their ground state (20 atoms, 49 k-points, 49-point k-mesh for the density and further k-points of its own for the field's response): 32 s on 16 vCPUs (AMD EPYC).", "pydefect, finite-size charge corrections, 28 runs: 1 to 3 s each on 4 vCPUs, summing to 59 s.", "Its runs, timed or not, include those on the perfect crystal, and the semilocal search for the defect's structures."]}}